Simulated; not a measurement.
{"formula": "RbVSbI6", "space_group": "P312", "property": "effective masses", "method": {"name": "r²SCAN+U+rVV10 without spin–orbit coupling or phonons, as the bare bands' conductivity masses, averaged over each edge's carriers at 300 K", "program": "The DFT code and BoltzTraP2 26.3.1"}, "notes": ["A carrier's mass is the harmonic mean over directions.", "The distance to the next band is the least at one k-point, among the states within 0.1 eV of the edge.", "The masses are averaged over magnetic domains.", "Spin–orbit coupling on its heavy atoms can change the masses markedly.", "The moments are held in their order, which a real crystal may have lost at 300 K. Another order, even of nearly the same energy, can halve or double a heavy mass.", "These masses can depend strongly on the U, and with the same U two codes differed by a quarter in one of our tests. Real carriers in such a crystal may hop as small polarons, which are left out.", "The remaining notes are on the crystal's structure and ground state.", "In our tests on five chlorides and bromides, the gap in r²SCAN with a U was up to 1.5 eV too narrow.", "With spin–orbit coupling a gap in r²SCAN+U+rVV10 is usually too narrow, so it needn't be nearer the real one than the gap without.", "r²SCAN+U+rVV10 can choose the wrong magnetic order, or give one to a crystal that really has none."], "caution": "Some of these results are doubtful; see the notes after them.", "values": {"electron_mass_mₑ": 1.3, "electron_masses_by_direction_mₑ": {"in the ab plane": 1.5, "along c": 1.0}, "electron_density_of_states_mass_mₑ": 2.5, "effective_density_of_conduction_states_at_300_K_per_cm3": 1e+20, "distance_to_the_next_conduction_band_of_its_spin_eV": 0.01, "hole_mass_mₑ": 7.0, "hole_masses_by_direction_mₑ": {"in the ab plane": 8.8, "along c": 5.0}, "hole_density_of_states_mass_mₑ": 4.8, "effective_density_of_valence_states_at_300_K_per_cm3": 2.6e+20, "distance_to_the_next_valence_band_of_its_spin_eV": 0.01}, "structure": {"cell": {"a": 7.594, "c": 7.807}, "sites": [["Rb", "1a", 0, 0, 0], ["V", "1d", "1/3", "2/3", 0.5], ["Sb", "1f", "2/3", "1/3", 0.5], ["I", "6l", 0.0161, 0.3766, 0.7175]], "relaxed_in": "r²SCAN+U+rVV10 (U = 1 eV on V)", "starting_structure": "a calculated one from the Alexandria database"}, "ground_state": {"method": "r²SCAN+U+rVV10", "program": "dft", "energy_above_hull_meV_per_atom": 54, "magnetic_order": "antiferromagnetic"}, "notes_on_the_results": {"notes": ["The magnetic cell is twice as large as the crystal's primitive cell. That folds the bands, so the next band can be the same one, brought from another wavevector.", "The remaining notes are on the crystal's structure and ground state.", "The spins lie 7.6 Å or more apart and hardly couple, so they would be paramagnetic at all but the lowest temperatures.", "The ground state's band edges weren't searched for again with spin–orbit coupling, so its gap with that may be too wide."], "on_the_method": {"known_error": "We have no test on magnets or on bands as narrow as its holes', whose masses depend strongly on the functional and the U, and whose real carriers often hop as small polarons."}}, "run_times": {"this_property": ["r²SCAN+U+rVV10 single point with band energies, 7 runs (18 atoms, 90 k-points, spin-polarised): from 45 s (bands at 1 k-point) to 9.1 min (bands at 320 k-points) on 16 vCPUs, summing to 36 min.", "BoltzTraP2, band interpolation and Boltzmann transport (18 atoms, 18 bands, 436 irreducible k-points): 13 s on 4 vCPUs (AMD EPYC).", "Together these used 9.6 vCPU-hours."]}}